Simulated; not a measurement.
{"formula": "HfZr2Ru5Si2", "space_group": "P4/mbm", "property": "orbital make-up of the electronic states", "method": {"name": "r²SCAN, with Löwdin's projections of the states", "program": "our DFT code", "known_error": "In our tests on 61 crystals, our DFT code and VASP agreed within 0.05 eV on a centre and 1 point on a share nine times in ten, but another choice of orbitals often changes a share by 10 to 60% of itself, and typically moves a centre by 0.1 eV, or by 0.3 for an early metal's d and 0.7 for a metal's p."}, "notes": ["Our DFT code projects the states on free atoms' orbitals, made orthogonal by Löwdin's method, and our own script averages over energy, so counts and shares are approximate.", "A shell's centre is the mean energy of the middle 80% of its filled states, over all its element's atoms, and its marks are the means around their 10% and 90% points. Its count includes its share of the bonds, so a formally empty shell has one too.", "Energies are from the Fermi level, and states are counted down to −12 eV, or −17 for Hf 5d, Zr 4d and Si 3p. A shell may have gaps between its marks, so its centre is a mean and needn't be a level. Weight in a distant band can pull a mark far out, and the centre too.", "Densities of states are of both spins, and are converged to about 5%, except beside narrow peaks and in dips. Those at the Fermi level are averaged over about 0.1 eV, so beside a steep edge they take in its tail.", "The rest of the states lies in shells that aren't named, such as most elements' outer s, or in no orbital, as between the atoms. Most metals' empty p shells aren't projected on, so their neighbours' counts and shares take in part of that weight.", "These states are calculated without spin–orbit coupling, which would split Hf 5d."], "structure": {"cell": {"a": 9.82, "c": 3.257}, "sites": [["Hf", "2a", 0, 0, 0], ["Zr", "4g", 0.1735, 0.6735, 0], ["Ru", "2c", 0, 0.5, 0.5], ["Ru", "8j", 0.0699, 0.2126, 0.5], ["Si", "4g", 0.3748, 0.8748, 0]], "relaxed_in": "r²SCAN", "starting_structure": "a calculated one from the Alexandria database"}, "values": {"filled_shells": {"Hf 5d": {"electrons_per_atom": 2.8, "centre_eV": -2.63, "lower_mark_eV": -4.5, "upper_mark_eV": -1.0}, "Zr 4d": {"electrons_per_atom": 2.8, "centre_eV": -2.62, "lower_mark_eV": -5.4, "upper_mark_eV": -0.9}, "Ru 4d": {"electrons_per_atom": 7.4, "centre_eV": -2.78, "lower_mark_eV": -5.1, "upper_mark_eV": -1.1}, "Si 3p": {"electrons_per_atom": 2.7, "centre_eV": -4.6, "lower_mark_eV": -6.3, "upper_mark_eV": -1.6}}, "states_at_the_fermi_level_per_eV_per_atom": 0.19, "mean_states_per_eV_per_atom_in_ranges_from_the_fermi_level": {"−1.5 to 0 eV": 0.69, "−0.3 to 0 eV": 0.22, "0 to 0.3 eV": 0.21, "0 to 1.5 eV": 0.62}, "shares_at_the_fermi_level_percent": {"Ru 4d": 57, "Zr 4d": 20, "Si 3p": 7, "Hf 5d": 3, "the rest": 12}, "states_at_the_fermi_level_per_eV_per_atom_of_its_element": {"Hf 5d": 0.063, "Zr 4d": 0.19, "Ru 4d": 0.22, "Si 3p": 0.068}}, "ground_state": {"method": "r²SCAN", "program": "our DFT code", "energy_above_hull_meV_per_atom": 0, "magnetic_order": "none"}, "notes_on_the_results": {"notes": ["Within 1.5 eV of the Fermi level the density of states, per eV and atom and averaged over about 0.1 eV, is highest (1.30) at the lower end of that range. Within 1.5 eV of the Fermi level it is lowest (0.19) at +0.05 eV."]}, "run_times": {"this_property": ["Our DFT code, r²SCAN single point with density of states (20 atoms, 176 k-points, 980-point k-mesh for the density of states): 85 s on 16 vCPUs (Intel Xeon)."]}}